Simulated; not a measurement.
{"formula": "KCaF3", "space_group": "Pnma", "property": "orbital make-up of the electronic states", "method": {"name": "r²SCAN, with Löwdin's projections of the states", "program": "our DFT code", "known_error": "In our tests on 61 crystals, our DFT code and VASP agreed within 0.05 eV on a centre and 1 point on a share nine times in ten, but another choice of orbitals often changes a share by 10 to 60% of itself, and typically moves a centre by 0.1 eV, or by 0.3 for an early metal's d and 0.7 for a metal's p."}, "notes": ["Our DFT code projects the states on free atoms' orbitals, made orthogonal by Löwdin's method, and our own script averages over energy, so counts and shares are approximate.", "A shell's centre is the mean energy of the middle 80% of its filled states, over all its element's atoms, and its marks are the means around their 10% and 90% points. Its count includes its share of the bonds, so a formally empty shell has one too.", "What a shell has below the lowest energy that is counted, as in the 2s bands of N, O and F, is left out, so its count can be short.", "Energies are from the valence-band top, and states are counted down to −12 eV, or −17 for K 3p. A shell may have gaps between its marks, so its centre is a mean and needn't be a level. Weight in a distant band can pull a mark far out, and the centre too.", "The shares of the highest filled and the lowest empty state are means over any states that are degenerate with them. Those within 0.3 eV can differ, since a flatter band nearby can outweigh that state.", "The empty d shell of Ca is projected on for the shares, and not for the counts.", "The d shell of Ca is wide enough to take in part of the neighbours' states, so its weight in the filled states can be too high.", "The remaining notes are on the crystal's structure and ground state.", "The gap of a halide in r²SCAN is typically 25 to 35% too narrow, by our tests."], "caution": "Some of these results are doubtful; see the notes after them.", "structure": {"cell": {"a": 6.227, "b": 8.697, "c": 6.113}, "sites": [["K", "4c", 0.0422, 0.25, 0.4891], ["Ca", "4a", 0, 0, 0], ["F", "4c", 0.4719, 0.25, 0.5831], ["F", "8d", 0.2096, 0.5443, 0.708]], "relaxed_in": "r²SCAN", "starting_structure": "a calculated one from the Materials Project"}, "values": {"filled_shells": {"K 3p": {"electrons_per_atom": 6.0, "centre_eV": -9.36, "lower_mark_eV": -9.4, "upper_mark_eV": -9.3}, "F 2p": {"electrons_per_atom": 5.8, "centre_eV": -0.58, "lower_mark_eV": -1.2, "upper_mark_eV": -0.1}}, "shares_within_0.3_eV_of_the_valence_band_top_percent": {"F 2p": 98, "Ca 3d": 1, "the rest": 1}, "shares_within_0.3_eV_of_the_conduction_band_bottom_percent": {"F 2p": 1, "Ca 3d": 1, "the rest": 98}, "shares_of_the_highest_filled_state_percent": {"F 2p": 99, "the rest": 1}, "shares_of_the_lowest_empty_state_percent": {"the rest": 100}}, "ground_state": {"method": "r²SCAN", "program": "our DFT code", "energy_above_hull_meV_per_atom": 1, "magnetic_order": "none"}, "notes_on_the_results": {"notes": ["The highest energy at which K 3p holds most of the states is −9.30 eV, and the next band begins 7.80 eV above that.", "The rest of the states lies in shells that aren't named, such as most elements' outer s, or in no orbital, as between the atoms. At the conduction-band bottom it is so large that the named shells are a poor description. Most metals' empty p shells aren't projected on, so their neighbours' counts and shares take in part of that weight.", "The remaining notes are on the crystal's structure and ground state.", "Learned potentials relaxed some other structures of this formula and put them higher, and DFT didn't calculate them, so one may still be lower."]}, "run_times": {"this_property": ["Our DFT code, r²SCAN single point with density of states, 2 runs (20 atoms, 48 k-points, 567-point k-mesh for the density of states): 23 to 26 s each on 16 vCPUs (AMD EPYC).", "Of these, the runs added for the analysis of the shells (methods run: r²SCAN) used 6.9 vCPU-minutes.", "Of these, the runs added for the analysis of the band edges (methods run: r²SCAN) used 6.1 vCPU-minutes.", "A calculation may also rest on runs that weren't added for it."]}}